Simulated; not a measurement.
{"formula": "C12H12CdO6", "space_group": "C2/c", "property": "spin–orbit splittings at the band edges", "method": {"name": "r²SCAN with spin–orbit coupling", "program": "dft", "known_error": "In our tests on 11 semiconductors with no atom heavier than tellurium, r²SCAN's split-off energies were typically 5% under the measured ones (in Carrier and Wei, arXiv:cond-mat/0403409), while its gaps are usually too narrow, and its spin splittings have had only one test against measurement (Sakano et al., arXiv:1205.3005)."}, "notes": ["The bands, and so the gap, were made self-consistent with spin–orbit coupling, with no atom moved.", "The crystal has an inversion, which with time reversal keeps every level twofold, so no band's spins are split.", "Coordinates of k are in the reciprocal axes of the conventional cell.", "The remaining notes are on the crystal's structure and ground state.", "The gap in r²SCAN+rVV10 is typically 20 to 30% too narrow, by our tests."], "structure": {"cell": {"a": 11.778, "b": 5.255, "c": 18.97, "beta": 95.99}, "sites": [["Cd", "4e", 0, 0.1488, 0.25], ["H", "8f", 0.0418, 0.1838, 0.4873], ["H", "8f", 0.0557, 0.1675, 0.9151], ["H", "8f", 0.0617, 0.2902, 0.6799], ["H", "8f", 0.125, 0.5143, 0.5681], ["H", "8f", 0.1811, 0.1446, 0.7029], ["H", "8f", 0.2153, 0.2114, 0.1409], ["C", "8f", 0.1302, 0.507, 0.8295], ["C", "8f", 0.1335, 0.2116, 0.4938], ["C", "8f", 0.1464, 0.1426, 0.9109], ["C", "8f", 0.1804, 0.3993, 0.5388], ["C", "8f", 0.1953, 0.3017, 0.8675], ["C", "8f", 0.2014, 0.0578, 0.4544], ["O", "8f", 0.0247, 0.5406, 0.8371], ["O", "8f", 0.0973, 0.1236, 0.6912], ["O", "8f", 0.1794, 0.348, 0.2887]], "relaxed_in": "r²SCAN+rVV10", "starting_structure": "a measured one from the Crystallography Open Database"}, "values": {"r²SCAN_gap_without_the_coupling_eV": 2.47, "r²SCAN_gap_with_the_coupling_eV": 2.47, "valence_top_at": "near k = (0.96, 0.13, 0)", "conduction_bottom_at": "zone-boundary point k = (1, 0, 0)", "valence_spin_splitting_meV": 0, "valence_spin_splitting_coefficient_α_eV_Å": 0, "conduction_spin_splitting_meV": 0, "conduction_spin_splitting_coefficient_α_eV_Å": 0}, "ground_state": {"method": "r²SCAN+rVV10", "program": "dft", "energy_above_hull_meV_per_atom": 148, "magnetic_order": "none"}, "notes_on_the_results": {"notes": ["Without the coupling, neither edge is a threefold level that lies clear of the other bands, so no split-off energy is given.", "The remaining notes are on the crystal's structure and ground state.", "Its volume ends 7% smaller than in the measured structure from which it began. The calculation leaves out thermal and zero-point expansion."]}, "run_times": {"this_property": ["r²SCAN single point, 2 runs (62 atoms): 8 s (15 k-points) and 16 s (80 k-points) on 16 vCPUs (AMD EPYC).", "r²SCAN single point with band energies, 2 runs (62 atoms, 15 k-points): 9 s (bands at 13 k-points) and 23 s (bands at 60 k-points) on 16 vCPUs (AMD EPYC).", "r²SCAN+SOC single point with band energies (62 atoms, 15 k-points, with a search for the band edges over many further k-points): 34 s on 16 vCPUs (AMD EPYC).", "Together these used 24 vCPU-minutes."]}}